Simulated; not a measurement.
{"formula": "MgBeS2", "space_group": "I-42d", "property": "point defect", "of": {"defect": "Be on Mg's site"}, "method": {"name": "HSE06 supercell at one k-point, with the atoms held where r²SCAN left them after a search in PBEsol, and corrected for its size", "program": "VASP 6.6.1, with our DFT code for the band gap and the permittivities, and pydefect 0.10.1 for the correction", "known_error": "This sort of defect wasn't checked systematically, but donors' levels deeper than 0.1 eV were 0.3 eV from measured ones on average, and anion vacancies' 0.5 eV; it binds localised holes less deeply than our study in r²SCAN, by up to 2 eV in the widest gaps."}, "notes": ["Charges from +2 to −2 were calculated, in a supercell of 48 atoms whose images lie 9.9 Å apart. There, at one mean-value k-point, away from Γ, VASP relaxed 18 defect structures with PBEsol, and then, with r²SCAN, the best at each charge that the defect held. A relaxation stops, often at its first step in the second functional, once it is predicted to gain under 4 meV more in the first or 8 meV in the second, and that gain is counted. One that runs out of steps may have up to 50 meV left. The size correction (after Kumagai and Oba) uses a static permittivity of 7.1 to 7.4 by axis.", "An electron that might trap itself beside it wasn't sought. This Be has no valence electron left to give once the defect's charge is 0, so at +2 the further holes are on the host's atoms. Only the nearest neighbours are listed, so longer bonds may be left out.", "The remaining notes are on the crystal's structure and ground state.", "The gap in r²SCAN is typically 20 to 30% too narrow, by our tests."], "caution": "Some of these results are doubtful; see the notes after them.", "structure": {"cell": {"a": 5.361, "c": 10.105}, "sites": [["Mg", "4a", 0, 0, 0], ["Be", "4b", 0, 0, 0.5], ["S", "8d", 0.2986, 0.25, 0.125]], "relaxed_in": "r²SCAN", "starting_structure": "a calculated one from the Alexandria database"}, "values": {"host_band_gap_eV": 4.18, "stable_charges": [2, 0], "transition_levels": [{"charges": "+2/0", "above_valence_band_eV": 0.2, "below_conduction_band_eV": 3.99}]}, "ground_state": {"method": "r²SCAN", "program": "our DFT code", "energy_above_hull_meV_per_atom": 63, "magnetic_order": "none"}, "notes_on_the_results": {"notes": ["VASP then ran HSE06 on three of the defect's structures and on the perfect cell, with the atoms held. Those are the states that were stable in r²SCAN or might become so, and the hybrid hasn't tested any other charge. The valence-band top is the perfect cell's highest level, moved by r²SCAN's step from its k-point to the true top, and the gap of 4.2 eV is HSE06's by our DFT code.", "As the Fermi level rises through the gap, the defect's charge goes from +2 to 0. (+2/0) lies 0.20 eV above the valence-band top and 3.99 eV below the conduction-band bottom. It takes more than one electron at once (negative U), and there the charge +1 lies 0.39 eV higher. No negative state was found to be stable in the gap.", "Counting from the valence-band top, the study from r²SCAN's energies, in the same gap, has (+2/+1) unsettled at 0.01 eV; (+1/0) at 0.23 eV. That study's energy at a charge of +1 isn't plain r²SCAN's, whose self-interaction tends to spread a carrier. The trapped hole's energy is taken from its orbital, as calculated in the same structure without that carrier.", "At a charge of 0, it has 4 S at 2.19 Å, where Mg had 4 S at 2.44 Å. At a charge of +2, it has 4 S at 2.11 to 2.31 Å, where Mg had 4 S at 2.44 Å, and lies 0.3 Å off the site, and one S atom has moved 1.0 Å off its site, and two S have formed a bond of 2.12 Å.", "That near the valence-band top, and at so high a charge, (+2/0) may not lie in the gap at all, given the error of the correction for the cell's size.", "HSE06 often makes so wide a gap too narrow, by a few tenths of an eV or, in the widest, by over 2 eV, so levels may lie further from one edge or both than is given, and one just inside the true gap may be missed."]}, "run_times": {"this_property": ["Our DFT code, r²SCAN single point (8 atoms, 75 k-points): 3 s on 4 vCPUs (Intel Xeon 6975P-C).", "Our DFT code, HSE06 single point (8 atoms, 32 k-points): 5 s on 16 vCPUs (AMD EPYC).", "Our DFT code, r²SCAN single point with band energies (8 atoms, 147 k-points, bands at 4 k-points): 3 s on 4 vCPUs (Intel Xeon 6975P-C).", "Our DFT code, r²SCAN DFPT Γ-point phonons, permittivity and Born charges with their ground state (8 atoms, 75 k-points, further k-points of its own for the field's response): 24 s on 4 vCPUs (AMD EPYC).", "pydefect, finite-size charge corrections, 21 runs: 1 to 3 s each on 4 vCPUs, summing to 47 s.", "Its runs, timed or not, include those on the perfect crystal, and the semilocal search for the defect's structures."]}}